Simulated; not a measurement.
{"formula": "RbBeAsO4", "space_group": "Pna2_1", "property": "band gap", "method": {"name": "HSE06, without phonons or spin–orbit coupling, but for the values that name the coupling", "program": "dft"}, "structure": {"cell": {"a": 8.979, "b": 8.808, "c": 5.101}, "sites": [["Rb", "4a", 0.0046, 0.2045, 0], ["Be", "4a", 0.1814, 0.4094, 0.4924], ["As", "4a", 0.183, 0.5836, 0.9908], ["O", "4a", -0.0016, 0.6049, 0.9836], ["O", "4a", 0.241, 0.4433, 0.7885], ["O", "4a", 0.2441, 0.2477, 0.3839], ["O", "4a", 0.2425, 0.5445, 0.2971]], "relaxed_in": "r²SCAN", "starting_structure": "a guess, made by putting other elements into another crystal's structure, and relaxing or resizing it with learned potentials"}, "values": {"band_gap_eV": 6.02, "gap_type": "direct", "valence_top_at": "Γ", "conduction_bottom_at": "Γ", "least_direct_gap_eV": 6.02, "band_gap_with_spin_orbit_eV": 6.02}, "ground_state": {"method": "r²SCAN", "program": "dft", "energy_above_hull_meV_per_atom": 0, "band_gap_eV": 4.82, "magnetic_order": "none"}, "notes_on_the_results": {"notes": ["Spin–orbit coupling doesn't change the gap in r²SCAN on this structure, and so is taken not to change HSE06's."], "on_the_method": {"known_error": "In our tests on 19 crystals other than halides to which it gave over 6 eV, HSE06 missed the measured gap, mostly an edge of absorption, by 0.65 eV on average, and was usually too narrow."}}, "run_times": {"this_property": ["HSE06 single point with band energies (28 atoms, 16 k-points, bands at 1 k-point): 19 s on 16 vCPUs (Intel Xeon).", "r²SCAN+SOC single point with band energies (28 atoms, 24 k-points, with a search for the band edges over many further k-points): 1.8 min on 16 vCPUs (Intel Xeon).", "Together these used 34 vCPU-minutes.", "Of these, the runs added for a study of the band edges with spin–orbit coupling (methods run: r²SCAN+SOC) used 29 vCPU-minutes.", "A calculation may also rest on runs that weren't added for it."]}}